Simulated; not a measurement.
{"formula": "C6S4I4", "space_group": "P-1", "property": "band gap", "method": {"name": "HSE06, without phonons or spin–orbit coupling, but for the values that name the coupling", "program": "dft", "known_error": ""}, "notes": ["HSE06's band edges were sought on its k-mesh, at points where the ground state's bands lie at or near their edges, and where its own levels pointed to a narrower gap. So a place that symmetry doesn't fix is usually taken from those bands, and is only rough.", "The change that spin–orbit coupling makes to the gap is from HSE06 made self-consistent with it.", "Coordinates of k are in the reciprocal axes of the conventional cell."], "structure": {"cell": {"a": 4.126, "b": 11.56, "c": 14.242, "alpha": 95.36, "beta": 92.31, "gamma": 96.37}, "sites": [["C", "2i", 0.01, 0.0413, 0.4693], ["C", "2i", 0.046, 0.7715, 0.6148], ["C", "2i", 0.0774, 0.1541, 0.3216], ["C", "2i", 0.0993, 0.5398, 0.0288], ["C", "2i", 0.4332, 0.6557, 0.1724], ["C", "2i", 0.455, 0.7274, 0.1035], ["S", "2i", 0.1163, 0.8195, 0.504], ["S", "2i", 0.161, 0.0192, 0.3562], ["S", "2i", 0.2156, 0.5177, 0.1456], ["S", "2i", 0.2619, 0.6756, 0.9943], ["I", "2i", 0.1653, 0.6049, 0.6325], ["I", "2i", 0.1788, 0.1845, 0.1841], ["I", "2i", 0.3027, 0.1043, 0.8872], ["I", "2i", 0.3566, 0.3041, 0.6912]], "relaxed_in": "r²SCAN+rVV10", "starting_structure": "a measured one from the Crystallography Open Database"}, "values": {"band_gap_eV": 1.87, "gap_type": "indirect", "valence_top_at": "Γ", "conduction_bottom_at": "near k = (−0.44, 0.27, 0.17)", "least_direct_gap_eV": 2.01, "least_direct_gap_at": "near k = (0, −0.23, 0.21)", "band_gap_with_spin_orbit_eV": 1.88, "least_direct_gap_with_spin_orbit_eV": 2.02}, "ground_state": {"method": "r²SCAN+rVV10", "program": "dft", "energy_above_hull_meV_per_atom": 459, "band_gap_eV": 1.13, "band_gap_with_spin_orbit_eV": 1.14, "magnetic_order": "none"}, "run_times": {"this_property": ["HSE06 single point with band energies, 2 runs (28 atoms): 18 s (8 k-points, bands at 2 k-points) and 62 s (12 k-points, bands at 7 k-points) on 32 vCPUs.", "HSE06+SOC single point with band energies (28 atoms, 8 k-points, bands at 2 k-points): 3.2 min on 32 vCPUs (Intel Xeon).", "Together these used 2.4 vCPU-hours."]}}